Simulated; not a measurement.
{"material": "amorphous C at 2.484 g/cm³", "nominal_atomic_percent": {"C": 100.0}, "how_its_cells_were_made": "Learned potentials (NEPs) cooled 6 melts of about 100 atoms (starting temperature 4500 to 5100 K) at 160 to 670 K/ps, at the stated density. Of several coolings of each, the amorphous one of lowest energy was annealed by the learned potential PET-MAD. The amorphous ones were 3 from NEP89. VASP, in r²SCAN+rVV10 without spin, then relaxed each glass's atoms at 0 K. Springs hindered gas molecules from forming while it was hot. The density is an input. So fast a quench leaves far more dangling bonds than a real film has, and the composition may really crystallise or unmix.", "cell": "Number 1 of 3. One cell's values scatter about the glass's.", "atoms_in_the_cell": {"C": 100}, "structure": {"method": "A learned potential's quench, last relaxed in r²SCAN+rVV10 by our DFT code.", "cubic_cell_side_angstrom": 9.294, "positions_angstrom": {"C": [[4.17, 7.42, 0.83], [9.14, 1.92, 6.07], [5.84, 5.57, 0.22], [6.53, 5.06, 4.09], [1.07, 8.68, 4.19], [0.47, 4.28, 7.39], [1.66, 7.15, 1.75], [2.5, 1.36, 3.83], [5.15, 5.3, 4.04], [0.24, 4.16, 3.59], [2.86, 6.08, 6.43], [8.1, 5.03, 0.6], [9.09, 1.62, 1.62], [1.21, 2.57, 5.79], [0.2, 5.23, 1.12], [5.32, 3.64, 8.08], [3.3, 8.5, 6.08], [8.5, 6.3, 3.09], [2.21, 0.04, 3.52], [0.44, 7.59, 7.56], [3.18, 1.33, 7.46], [6.63, 8.25, 0.43], [7.06, 7.56, 4.67], [1.18, 0.14, 8.92], [1.53, 6.15, 2.8], [8.74, 0.71, 5.46], [7.19, 7.22, 1.43], [1.25, 5.06, 8.31], [8.28, 3.38, 3.29], [1.7, 2.32, 4.43], [6.25, 1.05, 1.48], [7.18, 0.29, 0.81], [2.98, 7.81, 1.57], [8.62, 8.12, 8.42], [5.54, 6.8, 6.62], [2.51, 4.65, 5.84], [7.02, 5.93, 0.97], [7.29, 7.81, 8.39], [6.79, 7.3, 7.15], [7.7, 4.25, 8.82], [6.25, 4.43, 8.69], [5.96, 2.89, 3.13], [0.01, 8.83, 0.27], [3.01, 8.97, 2.37], [0.28, 7.8, 1.4], [4.68, 8.67, 5.79], [4.55, 3.02, 3.27], [4.65, 1.4, 7.2], [1.3, 4.52, 0.43], [5.6, 2.41, 7.49], [8.14, 2.32, 2.42], [8.0, 8.42, 3.65], [6.72, 2.02, 2.32], [8.58, 3.69, 7.75], [1.13, 6.57, 8.48], [2.72, 4.51, 4.22], [2.13, 2.85, 2.14], [0.27, 5.36, 2.66], [8.49, 0.59, 0.84], [5.16, 8.41, 0.81], [4.34, 6.17, 7.01], [5.47, 7.49, 5.2], [4.18, 4.23, 3.84], [3.81, 5.57, 8.32], [8.35, 7.55, 2.36], [3.13, 3.65, 6.77], [2.48, 5.84, 3.66], [3.87, 0.75, 2.11], [5.31, 0.37, 6.52], [1.66, 3.48, 3.53], [7.58, 6.15, 4.28], [6.67, 0.73, 6.5], [1.13, 7.73, 5.15], [1.19, 1.82, 1.45], [1.77, 1.23, 0.26], [2.52, 2.45, 6.65], [0.78, 6.6, 0.67], [8.17, 2.56, 6.93], [7.72, 7.84, 6.01], [2.57, 7.32, 5.51], [5.0, 0.4, 1.41], [3.32, 6.82, 4.28], [2.39, 5.95, 7.93], [3.44, 2.01, 2.78], [2.83, 1.87, 8.85], [6.94, 3.8, 3.67], [2.62, 9.26, 7.04], [3.87, 4.02, 8.1], [9.2, 7.2, 6.03], [7.73, 0.01, 6.09], [1.46, 8.83, 7.69], [9.0, 9.24, 4.21], [8.76, 5.88, 5.28], [0.16, 4.74, 5.01], [4.57, 6.13, 0.19], [2.3, 3.74, 0.91], [3.15, 3.16, 9.15], [1.03, 4.12, 6.0], [6.89, 2.01, 6.99], [4.65, 6.61, 4.36]]}}, "density": {"method": "It's an input.", "g_per_cm3": 2.48}, "pressure": {"method": "The static pressure at that density, in r²SCAN+rVV10 by our DFT code.", "known_error": "It was within 1.5 GPa of VASP's in 19 films. It depends on the quench, and isn't a prediction of a deposited film's stress.", "gpa": -0.4}, "thermal_conductivity": {"method": "Calculated by the harmonic theory of Allen and Feldman, in r²SCAN+rVV10 without spin, by our plane-wave PAW DFT code. That relaxed the cell's atoms again at its volume, to 0.003 eV/Å, and found its force constants by perturbation theory, at 500 eV and the k-point (¼, ¼, ¼). They were interpolated to 4×4×4 wavevectors. The long-ranged forces of the Born charges are left out in this cell, where the filled and empty levels at that k-point, which may be a defect's, lie within 0.5 eV, and the levels there are smeared by 0.05 eV. A mode's diffusivity sums its couplings to the others by the heat flux, and we gave that sum's delta function a Gaussian's standard deviation of 2.8 meV, which is four spacings of the lower half of the modes. The modes have Bose–Einstein statistics, and the structure is frozen at every temperature. Anharmonicity, the long free paths of sound waves, any electrons' heat and a film's interfaces are left out.", "known_error": "It failed its check, and can read far too low. For 17 films of silicon nitride, silicon and carbon at room temperature, it gave a median 0.7 of the measured value, and 0.4 to 1.0 for eight in ten. It told them apart no better than one constant does. Hydrogenated silicon came out at a third of the measured value, and a bulk diamond-like carbon at under a tenth. Three carbon films read 0.8 to 1.5 at room temperature, and 0.4 to 0.9 at 100 K.", "cautions": ["Some of these results are doubtful; see the notes after them."], "at_300_k_w_per_m_k": 2.09, "along_x_y_and_z_at_300_k_w_per_m_k": [2.52, 2.24, 1.51], "by_temperature_w_per_m_k": {"100 K": 0.483, "150 K": 0.918, "200 K": 1.35, "250 K": 1.75, "300 K": 2.09, "400 K": 2.61, "500 K": 2.96, "600 K": 3.19}, "notes_on_the_results": {"cautions": ["In this cell, halving or doubling the Gaussian changes the value at 100 K by 28%."]}}, "notes_on_the_results": {"remarks": ["3 of the 6 melts ended with crystallites or stacked layers, and are left out."]}, "run_times": ["r²SCAN+rVV10 relaxation, perturbation theory and Allen–Feldman sums in our DFT code (100 atoms): 316 s on 16 vCPUs (AMD EPYC)."]}